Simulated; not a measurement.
{"formula": "BaRh2Si9", "space_group": "C2/c", "property": "point defect", "of": {"defect": "C on Si's site", "site": ["Si", "4e", 0, 0.7504, 0.25]}, "method": {"name": "HSE06 supercell at one k-point, with the atoms held where r²SCAN left them after a search in PBEsol, and corrected for its size", "program": "VASP 6.6.1, with our DFT code for the band gap and the permittivities, and pydefect 0.10.1 for the correction"}, "notes": ["VASP then ran HSE06 on one of the defect's structures and on the perfect cell, with the atoms held. Those are the states that were stable in r²SCAN or might become so, and the hybrid hasn't tested any other charge. The valence-band top is the perfect cell's highest level, moved by r²SCAN's step from its k-point to the true top, and the gap of 0.3 eV is HSE06's by our DFT code.", "An electron that might trap itself beside it wasn't sought. Only the nearest neighbours are listed, so longer bonds may be left out.", "The remaining notes are on the crystal's structure and ground state.", "In an intermetallic compound, boride, carbide or silicide of a transition metal, the gap in r²SCAN can be too wide as well as too narrow."], "structure": {"cell": {"a": 6.235, "b": 21.366, "c": 6.249, "beta": 90.36}, "sites": [["Ba", "4e", 0, 0.1869, 0.25], ["Rh", "4e", 0, 0.569, 0.25], ["Rh", "4e", 0, 0.9318, 0.25], ["Si", "4e", 0, 0.7504, 0.25], ["Si", "8f", 0.0006, 0.3402, 0.5248], ["Si", "8f", 0.1264, 0.0435, 0.1113], ["Si", "8f", 0.128, 0.4555, 0.3889], ["Si", "8f", 0.2267, 0.159, 0.7528]], "relaxed_in": "r²SCAN", "starting_structure": "a calculated one from the Materials Project"}, "values": {"host_band_gap_eV": 0.34, "stable_charges": [0], "transition_levels": []}, "ground_state": {"method": "r²SCAN", "program": "our DFT code", "energy_above_hull_meV_per_atom": 11, "magnetic_order": "none"}, "notes_on_the_results": {"notes": ["Charges from +2 to −2 were calculated, in a supercell of 96 atoms whose images lie 12.5 Å apart. There, at one mean-value k-point, away from Γ, VASP relaxed 16 defect structures with PBEsol, and then, with r²SCAN, the best at each charge that the defect held. A relaxation stops, often at its first step in the second functional, once it is predicted to gain under 4 meV more in the first or 8 meV in the second, and that gain is counted. One that runs out of steps may have up to 50 meV left. The size correction (after Kumagai and Oba) uses a static permittivity of 30 to 45 by axis, from our DFT code's perturbation theory with r²SCAN. That functional gives this crystal a direct gap of only 0.30 eV, so the permittivity is a rough one, from a coarse k-mesh that avoids the points of high symmetry. Of three sites it is on the one that is lowest at a charge of 0, by 0.87 and 1.55 eV in PBEsol. Its other charges were started only there, and on another site its levels may differ. Of the five sites that Si has, only three were calculated.", "The defect is neutral at every Fermi level, with no level found in the gap. No positive state was found to be stable in the gap. No negative state was found to be stable in the gap.", "Counting from the valence-band top, the study from r²SCAN's energies, in the same gap, has no level in the gap.", "At a charge of 0, it has 4 Si at 2.09 Å, where Si had 4 Si at 2.39 Å."], "on_the_method": {"known_error": "This sort of defect wasn't checked systematically, but donors' levels deeper than 0.1 eV were 0.3 eV from measured ones on average, and anion vacancies' 0.5 eV."}}, "run_times": {"this_property": ["Our DFT code, r²SCAN single point (24 atoms, 24 k-points): 6 s on 4 vCPUs (AMD EPYC 9R45).", "Our DFT code, HSE06 single point with band energies, 3 runs (24 atoms, 36 k-points): from 2.4 min (bands at 5 k-points) to 3.9 min (bands at 10 k-points) on 32 vCPUs, summing to 8.8 min.", "Our DFT code, r²SCAN single point with band energies (24 atoms, 48 k-points, bands at 4 k-points): 24 s on 4 vCPUs (Intel Xeon Platinum 8375C).", "Our DFT code, r²SCAN DFPT permittivity and Born charges with their ground state (24 atoms, 36 k-points): 35 min on 4 vCPUs (Intel Xeon).", "Our DFT code, r²SCAN DFPT Γ-point phonons with their ground state (24 atoms, 36 k-points): 3.8 min on one H100 GPU.", "pydefect, finite-size charge corrections, 11 runs: 2 to 3 s each on 4 vCPUs (AMD EPYC), summing to 29 s.", "Its runs, timed or not, include those on the perfect crystal, and the semilocal search for the defect's structures."]}}